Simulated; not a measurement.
{"material": "Ir(001) on Ta-ended TaN(0001) (ε-TaN structure)", "family": "metal films on ceramics with which they would react", "design": {"metal": "Ir(001)", "substrate": "epsilon-TaN(0001):Ta"}, "interface": "Ir(001) on Ta-ended TaN(0001) (ε-TaN structure)", "metal_structure": "fcc", "model": "A clean film on a clean face, at 0 K. It is strained to a common cell with at least six of its atoms to a layer, and never to a smaller one or a multiple of that, even where the two lattices match, so it usually meets the face at many different sites. The work of adhesion is the work to part them, or twice the metal's surface energy if that is less. The contact angle follows from it by the Young–Dupré equation.", "method": "r²SCAN+rVV10 with PAW at 450 eV, in the DFT code. The learned potential PET-MAD searched for the face's reconstruction and the film's placing, and DFT relaxed the lowest that it found, with the ceramic's lower half held and the film's outer layers rigid. There is no dipole correction. Each material's crystal and surface energy, and an insulator's band edges, were calculated once beforehand, and aren't among this design's timed runs.", "check_against_measurements": {"summary": "This method failed its check. On 45 pairs that would react, changes in the work of adhesion were 1.3 J/m² from those of liquid drops, mostly read at second hand, where 0.45 was allowed and predicting none gives 0.94. Under half of the large changes had the right sign. The drops' works were divided by 0.78, for temperature. A real drop lies on the products of its reaction, while this film lies on the unreacted crystal. The angle was not scored, and the height and any barrier are unchecked.", "properties": {}}, "warnings": ["This face's ending names its highest atoms, or an ionic crystal's highest cation, which needn't make up its whole outer plane."], "work_of_adhesion_J_per_m2": 7.11, "work_to_part_J_per_m2": 7.18, "work_to_part_before_sides_relax_J_per_m2": 8.07, "work_to_part_by_PET_MAD_J_per_m2": 6.51, "given_back_as_sides_relax_J_per_m2": {"film": 0.75, "ceramic": 0.14}, "contact_angle_degrees": 0, "metal_surface_energy_J_per_m2": 3.55, "ceramic_surface_energy_mean_of_both_faces_J_per_m2": 3.96, "first_layer_above_highest_ceramic_atom_angstrom": 1.92, "first_layer_to_nearest_ceramic_atom": {"Ir–Ta": {"least_angstrom": 2.49, "mean_angstrom": 2.57, "film_atoms": 10, "film_atoms_near_the_least": 10, "near_means_within_angstrom": 0.35}, "Ir–N": {"least_angstrom": 3.23, "mean_angstrom": 3.56, "film_atoms": 10, "film_atoms_near_the_least": 4, "near_means_within_angstrom": 0.35}}, "in_the_top_angstrom_of_a_cell_of_the_bare_face": "2 Ta", "area_angstrom2": 70.0, "film_principal_strains": [-0.0055, -0.0431], "angle_as_laid_between_film_shortest_in_plane_bond_and_face_shortest_repeat_degrees": 0.0, "k_mesh": [5, 2, 1], "crystals": ["TaN is indexed in P-62m, with a = 5.189 Å, c = 2.904 Å, as DFT relaxed it. It started from the Crystallography Open Database's entry 2106407, which PET-MAD relaxed first."], "structure_relaxed_by_PET_MAD": {"cell_angstrom": [[5.189, 0.0, 0.0], [2.594, 13.481, 0.0], [0.0, 0.0, 26.065]], "elements": ["Ta", "Ta", "Ta", "N", "N", "N", "N", "N", "N", "N", "N", "N", "Ta", "Ta", "Ta", "Ta", "Ta", "Ta", "Ta", "Ta", "Ta", "N", "N", "N", "N", "N", "N", "N", "N", "N", "Ta", "Ta", "Ta", "Ta", "Ta", "Ta", "Ta", "Ta", "Ta", "N", "N", "N", "N", "N", "N", "N", "N", "N", "Ta", "Ta", "Ta", "Ta", "Ta", "Ta", "Ir", "Ir", "Ir", "Ir", "Ir", "Ir", "Ir", "Ir", "Ir", "Ir", "Ir", "Ir", "Ir", "Ir", "Ir", "Ir", "Ir", "Ir", "Ir", "Ir", "Ir", "Ir", "Ir", "Ir", "Ir", "Ir", "Ir", "Ir", "Ir", "Ir", "Ir", "Ir", "Ir", "Ir", "Ir", "Ir", "Ir", "Ir", "Ir", "Ir"], "positions_angstrom": [[7.783, 13.481, 5.5], [2.594, 4.494, 5.5], [5.189, 8.987, 5.5], [4.527, 13.481, 5.515], [4.527, 4.494, 5.515], [1.933, 8.987, 5.515], [1.628, 2.819, 5.515], [4.222, 7.313, 5.515], [6.816, 11.807, 5.515], [4.222, 1.674, 5.515], [1.628, 6.168, 5.515], [4.222, 10.662, 5.515], [5.189, 2.996, 6.701], [2.594, 7.49, 6.701], [5.189, 11.983, 6.701], [2.594, 1.498, 6.701], [5.189, 5.992, 6.701], [2.594, 10.486, 6.701], [0.0, 0.0, 8.281], [2.594, 4.494, 8.281], [5.189, 8.988, 8.281], [2.038, 0.0, 8.281], [4.632, 4.494, 8.281], [2.038, 8.988, 8.281], [1.576, 2.729, 8.281], [4.17, 7.223, 8.281], [6.765, 11.717, 8.281], [4.17, 1.765, 8.281], [1.576, 6.259, 8.281], [4.17, 10.752, 8.281], [5.189, 2.997, 9.698], [2.591, 7.493, 9.724], [5.193, 11.985, 9.757], [2.592, 1.494, 9.724], [5.189, 5.99, 9.698], [2.6, 10.484, 9.757], [2.569, 13.512, 11.379], [2.592, 4.494, 11.198], [5.163, 8.956, 11.381], [4.592, 13.522, 11.243], [4.611, 4.495, 11.146], [1.998, 8.949, 11.242], [1.581, 2.765, 11.128], [4.168, 7.213, 11.146], [6.796, 11.723, 11.249], [4.168, 1.774, 11.146], [1.581, 6.223, 11.13], [4.202, 10.746, 11.248], [5.169, 3.008, 12.563], [2.57, 7.333, 12.662], [5.199, 12.056, 12.694], [2.568, 1.654, 12.663], [5.168, 5.975, 12.566], [2.606, 10.412, 12.696], [6.854, 8.616, 14.714], [9.552, 8.665, 14.029], [9.21, 11.211, 14.845], [9.443, 13.858, 14.715], [9.244, 16.582, 14.737], [9.243, 19.375, 14.741], [6.615, 11.263, 14.846], [6.953, 13.806, 14.034], [11.794, 16.608, 14.798], [11.793, 19.357, 14.801], [5.326, 7.222, 16.63], [7.925, 7.229, 16.718], [7.922, 9.872, 16.754], [7.909, 12.612, 16.672], [7.921, 15.263, 16.634], [7.908, 17.982, 16.685], [10.504, 9.87, 16.674], [10.517, 12.612, 16.756], [10.52, 15.255, 16.712], [10.496, 17.983, 16.688], [6.625, 8.545, 18.648], [9.219, 8.545, 18.648], [9.219, 11.242, 18.648], [9.219, 13.938, 18.648], [9.219, 16.634, 18.648], [9.219, 19.33, 18.648], [6.625, 11.242, 18.648], [6.625, 13.938, 18.648], [11.814, 16.634, 18.648], [11.814, 19.33, 18.648], [5.328, 7.197, 20.565], [7.922, 7.197, 20.565], [7.922, 9.893, 20.565], [7.922, 12.59, 20.565], [7.922, 15.286, 20.565], [7.922, 17.982, 20.565], [10.516, 9.893, 20.565], [10.516, 12.59, 20.565], [10.516, 15.286, 20.565], [10.516, 17.982, 20.565]]}, "structure_relaxed_by_DFT": {"cell_angstrom": [[5.189, 0.0, 0.0], [2.594, 13.481, 0.0], [0.0, 0.0, 26.065]], "elements": ["Ta", "Ta", "Ta", "N", "N", "N", "N", "N", "N", "N", "N", "N", "Ta", "Ta", "Ta", "Ta", "Ta", "Ta", "Ta", "Ta", "Ta", "N", "N", "N", "N", "N", "N", "N", "N", "N", "Ta", "Ta", "Ta", "Ta", "Ta", "Ta", "Ta", "Ta", "Ta", "N", "N", "N", "N", "N", "N", "N", "N", "N", "Ta", "Ta", "Ta", "Ta", "Ta", "Ta", "Ir", "Ir", "Ir", "Ir", "Ir", "Ir", "Ir", "Ir", "Ir", "Ir", "Ir", "Ir", "Ir", "Ir", "Ir", "Ir", "Ir", "Ir", "Ir", "Ir", "Ir", "Ir", "Ir", "Ir", "Ir", "Ir", "Ir", "Ir", "Ir", "Ir", "Ir", "Ir", "Ir", "Ir", "Ir", "Ir", "Ir", "Ir", "Ir", "Ir"], "positions_angstrom": [[7.783, 13.481, 5.5], [2.594, 4.494, 5.5], [5.189, 8.987, 5.5], [4.527, 13.481, 5.515], [4.527, 4.494, 5.515], [1.933, 8.987, 5.515], [1.628, 2.819, 5.515], [4.222, 7.313, 5.515], [6.816, 11.807, 5.515], [4.222, 1.674, 5.515], [1.628, 6.168, 5.515], [4.222, 10.662, 5.515], [5.189, 2.996, 6.701], [2.594, 7.49, 6.701], [5.189, 11.983, 6.701], [2.594, 1.498, 6.701], [5.189, 5.992, 6.701], [2.594, 10.486, 6.701], [0.0, 0.0, 8.281], [2.594, 4.494, 8.281], [5.189, 8.988, 8.281], [2.038, 0.0, 8.281], [4.632, 4.494, 8.281], [2.038, 8.988, 8.281], [1.576, 2.729, 8.281], [4.17, 7.223, 8.281], [6.765, 11.717, 8.281], [4.17, 1.765, 8.281], [1.576, 6.259, 8.281], [4.17, 10.752, 8.281], [5.187, 3.0, 9.674], [2.594, 7.49, 9.698], [5.196, 11.984, 9.737], [2.594, 1.497, 9.697], [5.186, 5.986, 9.675], [2.601, 10.485, 9.737], [2.567, 13.505, 11.33], [2.605, 4.494, 11.166], [5.162, 8.964, 11.331], [4.594, 13.521, 11.209], [4.614, 4.493, 11.143], [2.0, 8.948, 11.21], [1.581, 2.765, 11.104], [4.169, 7.217, 11.107], [6.785, 11.706, 11.235], [4.168, 1.769, 11.105], [1.58, 6.223, 11.105], [4.19, 10.763, 11.234], [5.154, 2.966, 12.521], [2.559, 7.336, 12.628], [5.2, 12.069, 12.66], [2.558, 1.65, 12.625], [5.154, 6.019, 12.522], [2.605, 10.4, 12.66], [6.801, 8.594, 14.674], [9.489, 8.659, 14.0], [9.225, 11.224, 14.791], [9.393, 13.885, 14.675], [9.246, 16.597, 14.688], [9.246, 19.367, 14.693], [6.632, 11.254, 14.793], [6.892, 13.816, 14.003], [11.811, 16.624, 14.737], [11.814, 19.334, 14.742], [5.321, 7.209, 16.605], [7.923, 7.217, 16.646], [7.914, 9.864, 16.681], [7.899, 12.605, 16.636], [7.913, 15.269, 16.599], [7.907, 17.977, 16.641], [10.493, 9.874, 16.634], [10.51, 12.615, 16.681], [10.515, 15.263, 16.647], [10.49, 17.982, 16.647], [6.618, 8.544, 18.597], [9.212, 8.544, 18.597], [9.212, 11.24, 18.597], [9.212, 13.936, 18.597], [9.212, 16.633, 18.597], [9.212, 19.329, 18.597], [6.618, 11.24, 18.597], [6.618, 13.936, 18.597], [11.807, 16.633, 18.597], [11.807, 19.329, 18.597], [5.32, 7.196, 20.515], [7.915, 7.196, 20.515], [7.915, 9.892, 20.515], [7.915, 12.588, 20.515], [7.915, 15.284, 20.515], [7.915, 17.981, 20.515], [10.51, 9.892, 20.515], [10.51, 12.588, 20.515], [10.51, 15.284, 20.515], [10.51, 17.981, 20.515]]}, "work_of_adhesion_is_capped": "The calculated work to part is larger than the metal's own work of cohesion, so the work of adhesion is the latter. The work to part is the interface's, and a margin of under about 0.1 J/m² doesn't settle which would break first.", "notes_on_the_results": {"warnings": ["By PET-MAD's energies of known phases, these two would react, by 0.18 eV an atom. This is their contact before any new phase has grown."]}, "run_times": ["search of a film's placings with PET-MAD (94 atoms): 68 s on 16 vCPUs (AMD EPYC).", "r²SCAN+rVV10 relaxation of a slab, 5 runs (40 to 94 atoms): 67 to 746 s each on 16 vCPUs (AMD EPYC, Intel Xeon)."]}